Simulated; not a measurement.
{"material": "amorphous SiO₂/largely crystalline HfO₂ with an oxide layer of 75% Gd and 25% Ba", "family": "dipole layers between amorphous silica and largely crystalline hafnia", "design": {"dopant": "Ba", "codopant": "Gd", "share": 75}, "added_cations_1e14_per_cm2": {"Ba": 1.81, "Gd": 5.44}, "method": "Learned potentials made this structure. NEP89 quenched the two films, and PET-MAD relaxed them, and then, with every mass set to 25 u, melted the middle of the stack at 5000 K, held it at 3200 K for 4.5 ps, cooled it to 1400 K in 9 ps and then to 100 K, and relaxed it. r²SCAN in VASP at 420 eV (PAW, Γ point, dipole correction) then relaxed it for up to 12 steps, towards 0.12 eV/Å. Atoms tagged 0 stayed where the potentials put them, and those tagged 2 moved as one body. A threshold shift is the vacuum step of a blank, which is the same stack with a layer of HfO₂, less this stack's. The learned potential is poor for open 4f shells, so it melted Y in place of Gd, and only the DFT relaxation tells the two apart. There Gd is trivalent, with its 4f electrons held in the core, so their levels are left out of the gap. Our DFT code has no PAW file of Eu, Gd or Yb with 4f in the core, so VASP calculated these cells. The undoped ones are our DFT code's.", "check_against_measurements": "This method missed its check: for six elements, differences between mean shifts were 0.32 V off, where 0.25 was allowed and predicting no change gives 0.44. That supports a large change's direction, and not its size. The other quantities are unchecked. No measured shift was compared for Ba. Measured with Gd alone, in other stacks: about −0.35 V from a cap of unknown dose, though +0.11 V without the gate's silicon overlayer (Caraveo-Frescas et al., Applied Physics Letters, 2012).", "limits": "There is no silicon channel, gate metal or fixed charge, and the layer was put at the interface by hand. The potentials have no explicit long-range electrostatics. PET-MAD's energies favour large dipoles more than r²SCAN's do, so it probably exaggerates differences between layers. The slab's free faces can set its gap. The melt's height is fixed by an assumed volume for each oxide, which the added thickness mostly repeats.", "note": "This is one small glass. Its step scatters from glass to glass by 0.6 to 1.2 V, depending on the layer, so only the mean of many is a prediction. A state's shares are of its weight inside VASP's PAW spheres, and another division would give other shares.", "zero_of_the_shifts": "The blank only adds HfO₂ to HfO₂, which should shift nothing, yet its vacuum step lies 0.26 ± 0.05 V from that of the stack with no layer, for an unknown cause. So the zero of these shifts is unsure by about that much, and those from the blank were mostly more negative than the measured ones.", "threshold_shift_of_all_cells_V": {"mean": -0.857, "standard_error": 0.074, "cells": 128, "mean_from_the_stack_with_no_layer": -0.592}, "r2SCAN": {"vacuum_step_hafnia_less_silica_eV": -0.091, "slab_gap_eV": 3.371, "highest_filled_state_shares": {"O": 0.91, "Si": 0.0, "Hf": 0.06, "Ba": 0.0, "Gd": 0.02}, "lowest_empty_state_shares": {"O": 0.59, "Si": 0.35, "Hf": 0.0, "Ba": 0.0, "Gd": 0.06}, "threshold_shift_V": -1.502, "largest_force_left_eV_per_angstrom": 0.228, "dopants": {"Ba": {"effective_coordination_number": 6.11, "oxygen_bond_angstrom": 2.806, "share_of_its_oxygens_on_Si": 0.45, "share_of_its_oxygens_on_Hf": 0.64}, "Gd": {"effective_coordination_number": 5.89, "oxygen_bond_angstrom": 2.323, "share_of_its_oxygens_on_Si": 0.54, "share_of_its_oxygens_on_Hf": 0.61}}, "Si_O_Si_bridges": 38, "oxygens_on_one_Si": 19, "O_O_bonds": 0}, "structure_from_the_learned_potentials": {"cell_angstrom": [10.5, 10.5, 29.0], "elements": "O O O Si O Si O Si O O O Si Si O Si O Si O O Si O O O Si Si O O O Si Si O Si O Si O Si O Si O Si O O Si O Si O O O O Si O O O O O O O O O O Si O Si O Si O O O O O Si O O O O O Hf O Hf Hf Hf Hf O O O O Hf O O Hf O O Hf O O Hf O O Hf O O O Hf O O O O Hf O Hf Hf O O O Hf O Hf O Hf O Hf O O Hf O O O O O O O O O O Hf Hf O Hf O Hf O O Hf O O Ba O O O Gd O Gd O O Gd O O Gd O Gd O Gd Ba", "tags": "0001011001011100000101101101110001101010100110110100101011000011010100011111211122112121222222122211211121212212221112121112222121121121221221121111111111111111111", "positions_angstrom": [[5.747, 2.725, 7.461], [1.735, 3.892, 5.493], [0.318, 4.396, 7.639], [6.318, 2.979, 8.992], [6.294, 5.914, 7.321], [4.922, 3.397, 11.57], [1.21, 3.256, 13.676], [0.259, 4.372, 6.012], [9.318, 0.576, 5.231], [7.609, 4.471, 15.859], [5.131, 6.697, 5.226], [9.69, 9.705, 10.654], [0.416, 5.201, 8.993], [3.556, 4.422, 14.496], [8.843, 1.992, 5.891], [10.344, 5.91, 5.608], [7.461, 5.685, 8.423], [9.013, 8.357, 5.871], [1.593, 8.544, 7.595], [5.971, 8.035, 13.489], [6.5, 4.325, 5.27], [5.736, 8.879, 9.541], [10.327, 6.018, 13.339], [5.953, 2.95, 5.872], [1.574, 8.114, 9.133], [6.473, 8.126, 11.919], [3.918, 0.04, 8.458], [10.447, 4.567, 10.308], [2.844, 3.154, 13.696], [4.31, 8.958, 8.812], [9.634, 3.344, 5.401], [9.035, 6.769, 6.073], [1.346, 0.962, 8.263], [10.418, 6.832, 14.684], [5.849, 2.15, 12.102], [6.416, 5.857, 5.692], [0.448, 8.782, 10.005], [2.049, 9.017, 6.112], [7.087, 1.843, 9.842], [10.226, 0.905, 8.294], [7.156, 6.611, 9.725], [4.352, 7.884, 7.564], [3.193, 3.701, 6.221], [1.324, 6.481, 9.036], [6.94, 8.123, 10.381], [0.735, 9.336, 5.255], [3.052, 8.429, 9.764], [5.435, 4.724, 12.252], [9.304, 1.963, 7.46], [7.361, 1.81, 11.505], [8.743, 6.346, 7.646], [9.842, 10.011, 7.567], [8.388, 2.954, 12.052], [4.4, 3.028, 5.308], [8.373, 8.853, 10.201], [3.531, 5.275, 6.702], [5.044, 3.448, 9.912], [3.07, 1.772, 14.556], [7.236, 1.981, 5.556], [2.794, 10.474, 6.22], [9.833, 9.723, 5.967], [7.792, 6.409, 5.118], [8.273, 10.065, 18.137], [0.379, 0.166, 14.851], [3.943, 6.858, 6.328], [9.811, 0.656, 9.846], [7.516, 4.09, 8.74], [10.185, 9.732, 12.178], [2.828, 7.73, 5.514], [3.059, 2.506, 7.343], [2.815, 0.906, 7.572], [7.827, 0.36, 11.947], [5.877, 5.55, 19.541], [4.418, 8.398, 13.704], [9.37, 10.075, 16.977], [6.579, 6.581, 13.989], [0.426, 5.552, 23.452], [1.453, 4.482, 16.665], [0.315, 1.408, 19.8], [7.528, 1.956, 19.661], [2.176, 8.217, 22.347], [7.424, 5.553, 23.452], [9.238, 2.729, 20.32], [6.858, 8.964, 14.552], [7.426, 6.805, 21.868], [4.335, 10.384, 18.651], [9.175, 8.216, 22.35], [7.241, 0.845, 17.834], [7.423, 4.081, 22.064], [5.672, 2.965, 22.354], [0.424, 9.332, 22.064], [9.173, 4.405, 23.879], [7.426, 0.301, 23.458], [7.423, 1.554, 21.876], [3.65, 7.521, 17.945], [0.425, 0.3, 23.458], [5.679, 9.654, 23.88], [2.175, 4.403, 23.882], [0.471, 9.163, 16.206], [1.935, 0.237, 19.696], [7.427, 9.334, 22.061], [9.51, 8.217, 14.823], [2.0, 3.99, 18.567], [5.42, 5.95, 16.231], [5.67, 1.597, 23.831], [0.47, 2.468, 18.161], [2.173, 6.845, 23.82], [0.561, 6.909, 19.703], [5.674, 6.848, 23.822], [3.923, 5.553, 23.45], [3.748, 1.497, 19.616], [3.921, 4.08, 22.062], [9.173, 9.652, 23.882], [9.176, 1.595, 23.831], [9.474, 4.562, 17.209], [2.221, 5.563, 19.894], [6.02, 4.65, 17.645], [2.172, 1.593, 23.833], [7.651, 2.364, 16.273], [5.672, 4.407, 23.876], [2.687, 9.218, 18.526], [5.594, 7.98, 20.229], [5.695, 2.967, 16.454], [2.172, 2.962, 22.357], [0.424, 6.804, 21.867], [3.925, 6.805, 21.867], [2.177, 9.651, 23.878], [7.772, 6.013, 17.911], [9.177, 6.846, 23.824], [9.206, 7.688, 20.202], [5.616, 2.453, 20.071], [0.424, 1.553, 21.875], [2.298, 8.05, 20.23], [7.782, 3.404, 18.247], [9.173, 2.965, 22.356], [4.033, 6.5, 19.67], [3.922, 1.554, 21.875], [5.677, 8.217, 22.348], [0.794, 8.175, 18.07], [3.927, 0.3, 23.458], [3.929, 9.333, 22.064], [10.473, 5.201, 18.827], [7.304, 7.118, 19.628], [0.425, 4.08, 22.065], [3.401, 3.038, 12.138], [2.222, 9.632, 12.984], [9.703, 6.095, 15.959], [2.057, 2.743, 20.278], [2.173, 10.099, 16.734], [3.134, 5.949, 16.173], [7.494, 8.656, 18.158], [8.669, 10.208, 13.824], [8.959, 0.253, 19.492], [3.88, 4.902, 18.09], [10.118, 4.084, 12.439], [9.613, 2.882, 16.029], [7.383, 1.192, 14.813], [5.831, 4.587, 14.345], [3.151, 2.358, 17.962], [1.194, 2.026, 15.941], [1.39, 7.443, 15.168], [7.549, 7.124, 15.908], [4.881, 0.375, 15.943]]}, "structure_after_r2SCAN": {"cell_angstrom": [10.5, 10.5, 29.0], "elements": "O O O Si O Si O Si O O O Si Si O Si O Si O O Si O O O Si Si O O O Si Si O Si O Si O Si O Si O Si O O Si O Si O O O O Si O O O O O O O O O O Si O Si O Si O O O O O Si O O O O O Hf O Hf Hf Hf Hf O O O O Hf O O Hf O O Hf O O Hf O O Hf O O O Hf O O O O Hf O Hf Hf O O O Hf O Hf O Hf O Hf O O Hf O O O O O O O O O O Hf Hf O Hf O Hf O O Hf O O Ba O O O Gd O Gd O O Gd O O Gd O Gd O Gd Ba", "tags": "0001011001011100000101101101110001101010100110110100101011000011010100011111211122112121222222122211211121212212221112121112222121121121221221121111111111111111111", "positions_angstrom": [[5.747, 2.725, 7.461], [1.735, 3.892, 5.493], [0.318, 4.396, 7.639], [6.294, 2.991, 8.97], [6.294, 5.914, 7.321], [4.693, 3.354, 11.374], [1.088, 2.995, 13.56], [0.259, 4.372, 6.012], [9.318, 0.576, 5.231], [7.535, 4.268, 15.63], [5.131, 6.697, 5.226], [9.659, 9.694, 10.587], [0.462, 5.136, 9.024], [3.438, 4.187, 14.256], [8.843, 1.992, 5.891], [10.344, 5.91, 5.608], [7.461, 5.685, 8.423], [9.013, 8.357, 5.871], [1.593, 8.544, 7.595], [5.86, 7.914, 13.374], [6.5, 4.325, 5.27], [5.733, 8.885, 9.516], [10.303, 5.84, 13.104], [5.953, 2.95, 5.872], [1.568, 8.097, 9.13], [6.521, 8.115, 11.876], [3.918, 0.04, 8.458], [10.469, 4.415, 10.278], [2.722, 2.948, 13.452], [4.304, 8.956, 8.808], [9.634, 3.344, 5.401], [9.035, 6.769, 6.073], [1.346, 0.962, 8.263], [10.326, 6.642, 14.461], [5.583, 2.094, 11.965], [6.416, 5.857, 5.692], [0.45, 8.806, 9.971], [2.049, 9.017, 6.112], [7.004, 1.832, 9.816], [10.226, 0.905, 8.294], [7.147, 6.606, 9.713], [4.352, 7.884, 7.564], [3.193, 3.701, 6.221], [1.293, 6.467, 9.078], [6.94, 8.126, 10.337], [0.735, 9.336, 5.255], [3.048, 8.412, 9.751], [5.17, 4.696, 12.044], [9.304, 1.963, 7.46], [7.143, 1.755, 11.49], [8.743, 6.346, 7.646], [9.842, 10.011, 7.567], [8.055, 2.961, 12.096], [4.4, 3.028, 5.308], [8.36, 8.854, 10.091], [3.531, 5.275, 6.702], [4.937, 3.44, 9.749], [3.023, 1.519, 14.192], [7.236, 1.981, 5.556], [2.794, 10.474, 6.22], [9.833, 9.723, 5.967], [7.792, 6.409, 5.118], [8.113, 9.856, 17.792], [0.275, -0.004, 14.634], [3.943, 6.858, 6.328], [9.801, 0.671, 9.835], [7.516, 4.09, 8.74], [10.078, 9.718, 12.115], [2.828, 7.73, 5.514], [3.059, 2.506, 7.343], [2.815, 0.906, 7.572], [7.659, 0.31, 11.86], [5.706, 5.358, 19.287], [4.309, 8.299, 13.502], [9.129, 9.837, 16.555], [6.418, 6.424, 13.795], [0.243, 5.341, 23.12], [1.3, 4.325, 16.394], [0.142, 1.259, 19.488], [7.346, 1.721, 19.35], [1.994, 8.006, 22.015], [7.242, 5.342, 23.12], [9.041, 2.499, 20.014], [6.7, 8.796, 14.503], [7.244, 6.594, 21.536], [4.167, 10.2, 18.383], [8.992, 8.005, 22.018], [7.051, 0.618, 17.531], [7.241, 3.87, 21.732], [5.489, 2.754, 22.022], [0.242, 9.121, 21.732], [8.991, 4.194, 23.547], [7.244, 0.09, 23.126], [7.24, 1.344, 21.544], [3.485, 7.334, 17.664], [0.242, 0.089, 23.126], [5.497, 9.443, 23.548], [1.992, 4.192, 23.55], [0.354, 8.965, 15.936], [1.74, 0.076, 19.334], [7.245, 9.123, 21.729], [9.409, 8.006, 14.57], [1.824, 3.851, 18.291], [5.324, 5.729, 16.019], [5.487, 1.386, 23.499], [0.234, 2.399, 17.891], [1.99, 6.634, 23.488], [0.387, 6.745, 19.401], [5.492, 6.637, 23.49], [3.741, 5.342, 23.118], [3.556, 1.324, 19.277], [3.739, 3.869, 21.73], [8.99, 9.441, 23.55], [8.994, 1.384, 23.499], [9.376, 4.298, 16.927], [2.044, 5.413, 19.593], [5.883, 4.434, 17.43], [1.99, 1.382, 23.501], [7.504, 2.184, 16.009], [5.49, 4.196, 23.544], [2.534, 9.038, 18.241], [5.416, 7.777, 19.91], [5.556, 2.803, 16.223], [1.99, 2.752, 22.025], [0.242, 6.594, 21.535], [3.742, 6.594, 21.535], [1.995, 9.44, 23.546], [7.643, 5.763, 17.708], [8.995, 6.635, 23.492], [9.033, 7.499, 19.898], [5.435, 2.25, 19.721], [0.242, 1.342, 21.543], [2.12, 7.875, 19.919], [7.647, 3.168, 17.968], [8.99, 2.754, 22.024], [3.87, 6.303, 19.379], [3.739, 1.343, 21.543], [5.495, 8.006, 22.016], [0.598, 8.037, 17.789], [3.744, 0.089, 23.126], [3.747, 9.122, 21.732], [10.336, 5.048, 18.521], [7.138, 6.909, 19.351], [0.242, 3.869, 21.733], [3.156, 2.962, 11.85], [2.155, 9.635, 12.808], [9.597, 5.862, 15.699], [1.882, 2.565, 19.956], [2.074, 9.868, 16.432], [3.025, 5.791, 15.916], [7.347, 8.434, 17.87], [8.52, 10.066, 13.756], [8.848, 0.055, 19.111], [3.732, 4.69, 17.856], [9.983, 3.862, 12.366], [9.475, 2.633, 15.707], [7.098, 1.098, 14.521], [5.758, 4.354, 14.106], [2.91, 2.159, 17.62], [1.13, 1.819, 15.733], [1.283, 7.26, 14.957], [7.457, 6.919, 15.733], [4.777, 0.145, 15.671]]}, "run_times": ["melt and quench of 2 cells with the learned potential PET-MAD, 64 runs (163 atoms): 2,073 to 5,103 s each on 4 vCPUs (AMD EPYC, Intel Xeon).", "r²SCAN relaxation in VASP, 128 runs (163 atoms): 1,079 to 4,768 s each on 16 vCPUs (AMD EPYC, Intel Xeon).", "HSE06 single point in VASP, 4 runs (163 atoms): 1,829 to 2,457 s each on 16 vCPUs (AMD EPYC, Intel Xeon)."]}